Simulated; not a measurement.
{"subject": "Diffusion of one Cu adatom on Cu(100) with a quarter monolayer of I", "series": ["Adatoms on Cu(100) with a quarter monolayer of I, in which the adatom changes", "Cu adatoms on Cu(100), with a quarter monolayer of an adsorbate, in which the adsorbate changes"], "substrate": "The cell has Cu₈₀I₄ and one adatom, in 10.07 × 10.07 Å at 90°, and is 24.6 Å high. It was cut from the fcc crystal (a = 3.561 Å in r²SCAN+rVV10), with close-packed rows along x, and its lowest 32 atoms are held. The added element's arrangement is a chosen model, p(2×2) and begun in the fourfold hollows, and wasn't compared with others, such as mixed, clustered or misfitted ones. The clean slab was relaxed in each semilocal method, also from one random shake, which found nothing lower by over 0.02 eV. No other reconstruction was tried, whatever the real face does.", "method": {"r²SCAN+rVV10": "Plane-wave PAW in the DFT code, with a cutoff of 450 eV (the middle of a smooth one), 3 × 3 k-points centred on Γ, Gaussian smearing of 0.15 eV extrapolated to zero, and a dipole correction. Sites and saddles were run without spin, unless a test of each found a lower magnetic state. Each site and saddle is converged to 0.03 eV/Å on DFT's own forces, and each saddle's DFT curvature along its path is negative or nearly zero, unless a doubt says otherwise. Forces had an SCF tolerance of 1e-6 eV an atom, which is looser than the default. Each energy had the default, and the program's search for lower electronic states.", "PBEsol": "Converged in the same way at its own lattice constant (+0.1%), with a cutoff of 420 eV. Its points began at r²SCAN+rVV10's, and it had no search of its own for other sites or paths.", "RPBE": "Converged in the same way at its own lattice constant (+3.2%), with a cutoff of 420 eV. r²SCAN+rVV10's points didn't give its barriers, so it had a search of its own, from those paths.", "search": "The learned potential PET-MAD-S v1.6.0, corrected to this case's 10 r²SCAN+rVV10 points, proposed the structures. From 10 unlike places it found 2 sites and traced 2 paths between sites. Exchange with the surface's atoms isn't covered. Every energy here is DFT's, but which sites a saddle joins, and the stability of each point in other directions, rest on that corrected potential.", "left_out": "The energies have no zero-point or thermal part, and no spin–orbit coupling. The cell is neutral, and the surface has no defects but those named."}, "known_errors": ["No measurement on a strained, capped, alloyed or partly covered metal was compared. Against 87 measured barriers on flat faces, mostly of metals, r²SCAN+rVV10's median error is 26% (0.08 eV), more often too high than too low, which misses our mark of 20%. Between cases that share an adatom or a substrate and differ by over 0.1 eV, it has the right order in 169 of 186 pairs, with a mean error of 47% of the mean difference. The measurements have errors too, and those of different laboratories sometimes differ severalfold. On the 67 that all three have, the median errors are 25% in r²SCAN+rVV10, 26% in PBEsol and 19% in RPBE.", "Against 26 measured adsorption energies of metal atoms, nearly all on metals, r²SCAN+rVV10's median error is 26% (0.53 eV; always guessing the measured median gives 15%), and it binds too strongly in 21. That misses our mark of 10%.", "A harder search from other starts, begun on another potential, was made for 24 random cases of this sort. It changed none of 31 barriers by over 0.03 eV, and 2 more had a value in only one of the searches. Rearranged structures are only met by chance, and it met one over 0.1 eV below the usual search's lowest in 1 of those cases. In one its lowest site was 1.6 eV (20%) higher.", "In 15 random cases on flat metals, two more layers with a finer k-mesh and more vacuum changed barriers by a mean of 0.01 eV (2% of their mean size) and at most 0.03 eV, and adsorption energies by a mean of 0.04 eV (1% or less of their mean size) and at most 0.14 eV. In 1 case the larger cell gave no barrier. In one more the two cells' lowest sites were unlike structures, 2.8 eV apart.", "In 11 random cases on flat metals, a wider cell changed barriers by a mean of 0.01 eV (3% of their mean size) and at most 0.07 eV, and adsorption energies by a mean of 0.04 eV (1% of their mean size) and at most 0.11 eV. In one more the two cells' lowest sites were unlike structures, 1.1 eV apart."], "meanings": "An adsorption energy is from the clean slab and the free atom, and is negative where the atom binds. A barrier for hopping is the highest saddle on the lowest route that was found from the adatom's lowest site to a copy of it, less that site's energy. A structure counts as rearranged, and not as a site, if an atom of the slab has left its place, or if the adatom lies over 2 Å below where it would touch the slab from above (by covalent radii). The capping I isn't counted in that height, so a site may lie between the caps or under them. At a site the I may have moved to the next hollow, but not off the slab.", "energies_eV": {"barrier for hopping, in the easiest direction": {"r²SCAN+rVV10": 0.483, "PBEsol": 0.5, "RPBE": 0.403}, "adsorption energy": {"r²SCAN+rVV10": -3.409, "PBEsol": -3.378, "RPBE": -2.45}}, "agreement_between_methods": ["The barrier for hopping spans 0.097 eV among these 3 methods, or 21% of their mean size.", "The adsorption energy spans 0.959 eV among these 3 methods, or 31% of their mean size.", "They agree on the sign of each energy that more than one of them gives."], "rates_per_second": {"about": "At 25, 100, 250 and 400 °C, for crossing one copy of that saddle from the site that its barrier counts from, by transition-state theory with no tunnelling or recrossing. Every method takes r²SCAN+rVV10's prefactors, which treat the adatom alone, on a held slab, as a quantum harmonic oscillator. The prefactors haven't been checked against measurements, and an error of 0.1 eV in a barrier changes a rate 49-fold at 25 °C and 5.6-fold at 400 °C.", "hopping, in the easiest direction": {"prefactor": "3.2e12, 3.2e12, 3.2e12, 3.2e12 (from vibrations of 3.2, 4.4 and 5.1 THz at the site, and 4.7 and 4.9 THz across the saddle)", "r²SCAN+rVV10": "2.2e4, 9.6e5, 7.1e7, 7.7e8", "PBEsol": "1.1e4, 5.7e5, 4.9e7, 5.8e8", "RPBE": "5.0e5, 1.2e7, 4.2e8, 3.1e9", "fastest_over_slowest": "44, 20, 8.6, 5.3"}}, "routes_in_r²SCAN+rVV10": {"barrier for hopping, in the easiest direction": "Routes of this height span the whole plane. On the corrected potential one of them has 2 moves, of 2.5 and 2.5 Å, and advances by (-5.0, 0.0) Å."}, "sites_and_saddles_in_r²SCAN+rVV10": {"lowest site": {"place": "a fourfold hollow", "nearest_neighbours_A": "4 Cu at 2.44, 2 I at 2.62", "height_over_the_clean_slab's_outermost_atom_A": -0.42, "most_displaced_atom_of_the_slab": "I, by 0.22 Å", "adatom's_Bader_charge_e": 0.2, "adatom's_Hirshfeld_moment_muB": 0.0, "change_in_the_work_function_eV": -0.05, "atoms_around_the_adatom_A": "Cu 0.00 0.00 0.00; Cu -1.28 1.26 -1.65; Cu 1.29 1.26 -1.65; Cu -1.28 -1.27 -1.65; Cu 1.29 -1.27 -1.65; I -0.01 2.54 0.65; I 0.00 -2.54 0.65; Cu 0.00 0.00 -3.38; Cu -2.54 0.00 -3.34; Cu 2.54 0.00 -3.34"}, "saddle of the hop": {"energy_over_the_lowest_site_eV": 0.483, "place": "a bridge", "nearest_neighbours_A": "2 Cu at 2.34, 1 I at 2.62, 1 I at 2.63", "height_over_the_clean_slab's_outermost_atom_A": -0.19, "most_displaced_atom_of_the_slab": "I, by 0.34 Å", "adatom's_Bader_charge_e": 0.25, "adatom's_Hirshfeld_moment_muB": 0.0, "change_in_the_work_function_eV": -0.07, "adatom's_rough_share_of_the_motion_along_the_path": 0.88, "atoms_around_the_adatom_A": "Cu 0.00 0.00 0.00; Cu 0.05 1.28 -1.96; Cu 0.04 -1.29 -1.96; I 1.13 2.33 0.40; I 1.13 -2.34 0.39; Cu -2.40 1.23 -1.78; Cu -2.41 -1.24 -1.79; Cu 2.58 1.26 -1.83; Cu 2.57 -1.27 -1.83; Cu -1.23 -0.01 -3.59; Cu 1.35 -0.01 -3.64"}, "other site 1": {"energy_over_the_lowest_site_eV": 0.108, "place": "a fourfold hollow", "nearest_neighbours_A": "4 Cu at 2.39", "height_over_the_clean_slab's_outermost_atom_A": -0.42, "most_displaced_atom_of_the_slab": "I, by 0.07 Å", "adatom's_Bader_charge_e": 0.08, "adatom's_Hirshfeld_moment_muB": 0.0, "change_in_the_work_function_eV": -0.14, "atoms_around_the_adatom_A": "Cu 0.00 0.00 0.00; Cu 1.27 -1.26 -1.59; Cu -1.26 -1.26 -1.59; Cu 1.27 1.27 -1.59; Cu -1.26 1.27 -1.59; Cu 0.00 0.00 -3.32; I -2.56 -2.56 0.45; I -2.56 2.56 0.45; I 2.56 -2.56 0.45; I 2.56 2.56 0.46"}}, "in_the_other_searches": {"RPBE": {"lowest site": {"place": "a fourfold hollow", "nearest_neighbours_A": "4 Cu at 2.53, 2 I at 2.61", "size_of_the_adatom's_moment_muB": 0.0}, "saddle of the easiest hop": {"nearest_neighbours_A": "2 Cu at 2.48, 2 I at 2.57", "size_of_the_adatom's_moment_muB": 0.0}}}, "clean_surface": {"work_function_eV": {"r²SCAN+rVV10": 4.48, "PBEsol": 4.35, "RPBE": 4.41}}, "free_atom": {"moment_muB": {"r²SCAN+rVV10": 1.0, "PBEsol": 1.0, "RPBE": 1.0}}, "run_times": ["r²SCAN+rVV10 relaxation of a bulk metal in the DFT code (1 atoms): 8 s on 8 vCPUs (AMD EPYC).", "r²SCAN+rVV10 relaxation of a clean slab (84 atoms): 448 s on 16 vCPUs (AMD EPYC).", "search for sites and paths on the learned potential PET-MAD-S v1.6.0 (85 atoms): 204 s on 8 vCPUs (Intel Xeon).", "r²SCAN+rVV10 single points that steer the search in the DFT code, 2 runs (85 atoms): 102 to 237 s each on 16 vCPUs (AMD EPYC).", "search for sites and paths on the learned potential PET-MAD-S v1.6.0, corrected to the DFT points so far, 6 runs (85 atoms): 150 to 642 s each on 8 vCPUs (AMD EPYC, Intel Xeon).", "r²SCAN+rVV10 points that settle a minimum, and its search for lower states, in the DFT code, 2 runs (85 atoms): 544 to 595 s each on 16 vCPUs (AMD EPYC).", "r²SCAN+rVV10 points that settle a saddle, and its search for lower states, in the DFT code (85 atoms): 865 s on 16 vCPUs (Intel Xeon 6975P-C).", "r²SCAN+rVV10 single point of a clean slab, with the search for lower states, in the DFT code (84 atoms): 641 s on 16 vCPUs (AMD EPYC).", "r²SCAN+rVV10 states of a free atom in the DFT code (1 atoms): 31 s on 8 vCPUs (AMD EPYC).", "r²SCAN+rVV10 single points for the adatom's vibrations in the DFT code, 2 runs (85 atoms): 269 to 304 s each on 16 vCPUs (AMD EPYC).", "PBEsol relaxation of a bulk metal in the DFT code (1 atoms): 7 s on 8 vCPUs (AMD EPYC).", "PBEsol relaxation of a clean slab, 2 runs (84 atoms): 28 to 362 s each on 16 vCPUs (AMD EPYC).", "PBEsol single point of a clean slab, with the search for lower states, in the DFT code (84 atoms): 320 s on 16 vCPUs (AMD EPYC).", "PBEsol states of a free atom in the DFT code (1 atoms): 11 s on 8 vCPUs (AMD EPYC).", "PBEsol points that settle a minimum, and its search for lower states, in the DFT code, 2 runs (85 atoms): 295 to 431 s each on 16 vCPUs (AMD EPYC).", "PBEsol points that settle a saddle, and its search for lower states, in the DFT code (85 atoms): 903 s on 16 vCPUs (Intel Xeon Platinum 8259CL).", "RPBE relaxation of a bulk metal in the DFT code (1 atoms): 6 s on 8 vCPUs (AMD EPYC).", "RPBE relaxation of a clean slab, 2 runs (84 atoms): 30 to 479 s each on 16 vCPUs (AMD EPYC).", "RPBE single point of a clean slab, with the search for lower states, in the DFT code (84 atoms): 320 s on 16 vCPUs (AMD EPYC).", "RPBE states of a free atom in the DFT code (1 atoms): 11 s on 8 vCPUs (AMD EPYC).", "RPBE points that settle a minimum, and its search for lower states, in the DFT code, 4 runs (85 atoms): 342 to 666 s each on 16 vCPUs (AMD EPYC, Intel Xeon Platinum 8488C).", "RPBE points that settle a saddle, and its search for lower states, in the DFT code, 3 runs (85 atoms): 406 to 543 s each on 16 vCPUs (AMD EPYC, Intel Xeon 6975P-C).", "RPBE single points that steer the search in the DFT code, 3 runs (85 atoms): 46 to 284 s each on 16 vCPUs (Intel Xeon 6975P-C, Intel Xeon Platinum 8375C)."]}